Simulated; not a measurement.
{"formula": "GaSb", "space_group": "F-43m", "property": "surface energy and band edges", "of": {"face": "(1 0 0)", "termination": "half a plane of Ga, with Sb at 1.53 Å beneath it as cut"}, "method": {"name": "r²SCAN+rVV10 on a slab, with HSE06 for the band edges that are marked so", "program": "dft", "known_error": "In our tests on ten faces, ionisation energies were on average 0.4 eV off in HSE06 and 0.8 in r²SCAN, and up to 1.1 and 1.7 too low (MgO), and seven faces' affinities 0.3 and 0.4 eV off on average, and up to 0.9 and 1.2; the surface energy is untested."}, "notes": ["The band edges are the crystal's own, and leave out the face's states in the gap.", "The cut leaves half of one plane on each side, and a face that ends in a whole plane can have very different values. The measurements needn't be of this ending.", "The cut breaks 10.7 Ga–Sb (2.64 Å) bonds per nm², for the two new faces together.", "The slab is bare and stoichiometric. A learned potential (PET-OMat) chose its cut and starting positions, from which r²SCAN+rVV10 relaxed it, with its middle held. A reconstruction may have been missed.", "The remaining notes are on the crystal's structure and ground state.", "Without spin–orbit coupling, a narrow gap in r²SCAN+rVV10 of a compound of Sb, Te, Hg or Tl can be too wide as well as too narrow.", "With spin–orbit coupling a gap in r²SCAN+rVV10 is usually too narrow, so it needn't be nearer the real one than the gap without."], "caution": "Some of these results are doubtful; see the notes after them.", "values": {"surface_energy_J_per_m2": 0.88, "ionisation_energy_eV": 4.43, "electron_affinity_eV": 3.92, "ionisation_energy_hse06_eV": 4.54, "electron_affinity_hse06_eV": 3.67, "gap_at_face_eV": 0.27, "empty_surface_states_below_conduction_bottom_eV": 0.25, "tensile_surface_stress_averaged_over_directions_N_per_m": 0.3, "outer_atoms_move_out_from_slab_middle_A": {"Ga": -1.29}}, "measured": ["The measured ionisation energy is 4.91 eV, on the (110) face (quoted by Cipriano et al., Nanoscale, 2020).", "A measured value depends on the face, and on how clean and flat the surface was.", "Measured on GaSb (zinc blende, F-43m): electron affinity 4.06 eV.", "Measured on GaSb (cubic, F-43m): electron affinity 4.06 eV (300 K).", "Measured on GaSb (F-43m): ionisation energy 4.76 eV.", "Measured on GaSb (F-43m): ionisation energy 4.8 eV (photoemission threshold)."], "structure": {"cell": {"a": 6.104}, "sites": [["Ga", "4a", 0, 0, 0], ["Sb", "4c", 0.25, 0.25, 0.25]], "relaxed_in": "r²SCAN+rVV10", "starting_structure": "a calculated one from the Materials Project", "slab": {"atoms": 28, "thickness_A": 21.4, "surface_cell": {"a": 6.1, "b": 6.1, "gamma": 90.0}}}, "ground_state": {"method": "r²SCAN+rVV10", "program": "dft", "energy_above_hull_meV_per_atom": 0, "magnetic_order": "none"}, "notes_on_the_results": {"notes": ["Relaxing moves Ga atoms by up to 1.3 Å, so the values are of a face that has rearranged, and may no longer end as it was cut.", "The values leave out spin–orbit coupling, which takes the crystal's gap from 0.51 to 0.30 eV, and can move both band edges."]}, "run_times": {"this_property": ["The learned potential PET-OMat, first guess at the structure, which DFT may not use (2 atoms): 9 s on 4 vCPUs (AMD EPYC).", "The learned potential PET-OMat, screening and relaxations of candidate slabs, 4 runs (at most 128 atoms): from 22 s (1 face) to 77 s (7 faces) on 16 vCPUs (AMD EPYC), summing to 2.8 min.", "r²SCAN+rVV10 relaxation in a fixed cell, 6 runs (cell with vacuum): from 31 s (14 atoms, 24 k-points, 3 steps) to 17 min (44 atoms, 9 k-points, 5 steps) on 16 vCPUs, summing to 28 min.", "r²SCAN+rVV10 single point, 9 runs: from 4 s (2 atoms, 490 k-points) to 34 s (14 atoms, 35 k-points, cell with vacuum) on 4 vCPUs (AMD EPYC), summing to 2.5 min.", "r²SCAN+rVV10 single point, 10 runs: from 22 s (12 atoms, 169 k-points, cell with vacuum) to 6.8 min (44 atoms, 56 k-points, cell with vacuum) on 16 vCPUs, summing to 22 min.", "r²SCAN+rVV10 single point with band energies, 3 runs (cell with vacuum): from 34 s (20 atoms, 35 k-points, bands at 26 k-points) to 11 min (44 atoms, 16 k-points, bands at 20 k-points) on 16 vCPUs, summing to 14 min.", "r²SCAN+rVV10 single point with band energies (2 atoms, 7×7×7 k-mesh, bands at 1 k-point): 2 s on 4 vCPUs (AMD EPYC).", "HSE06 single point with band energies (2 atoms, 7×7×7 k-mesh, bands at 3 k-points): 57 s on 16 vCPUs (Intel Xeon).", "HSE06 single point, 3 runs (cell with vacuum): from 2.5 min (20 atoms, 9 k-points) to 23 min (32 atoms, 6 k-points) on 16 vCPUs (AMD EPYC), summing to 29 min.", "Together these used 26 vCPU-hours.", "These runs were for 4 cuts of its faces together."]}}